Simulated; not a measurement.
{"series": "Core levels after a step on amorphous SiO₂ with 4.1 OH per nm²: first SiHL₃ binds at O–H and loses L as HL; and in this step H₂O replaces the grafted group's L with OH, releasing HL", "what_changes": "the ligand L", "about": "These values are gathered from the members' own records, and the series may have further members that aren't given here. A pair of members is compared in the methods that have both. The methods disagree on it if two put it in opposite orders, each by more than any stated margin, and it's otherwise too close to tell if one is within that margin. Signs are counted likewise. A percentage is null where the mean size is within the margin. Agreement between methods doesn't show that they're right.", "quantities": [{"quantity": "Si 2p3/2 binding energy from the clean face's vacuum level, in eV", "methods_and_checks": ["Plane-wave PAW DFT in VASP 6.6.1, as the difference of total energies with and without a core hole, corrected on a surface for the hole's periodic images. Each functional takes the same structure, which r²SCAN+rVV10 in our DFT code relaxed, mostly from a learned potential's proposal. Each element's binding energies are tied to one measured line, so the functionals' agreement on their size shows little, and it's their changes between members that test them. The runs have a frozen core, and on our test molecules r²SCAN's 2p shifts of Al, Si, P and S were on average 6 to 7% larger than all-electron PySCF's, by up to 0.6 eV, and some metals' were off by as large a share or more. A small shift whose initial- and final-state parts nearly cancel can be off by a larger one. A member with unlike atoms of an element gives the sort that its note names. Unless the quantity names an element, that atom can be of another element from one member to the next, as the one that binds comes first. Outside metals each face has its own zero, its vacuum level, so a change of binding energy between faces includes that of their potentials, and spectra wouldn't show it as it stands. Members can differ in their site and coverage, and their own records have the known errors."], "members": [{"member": "Cl", "note": "2p3/2 of Si in ClH2OSi, bonded to H, O and Cl, and to O of the surface; its sort is unchecked against measurements", "r²SCAN": 108.55, "HSE06": 108.6, "PBEsol": 108.35}, {"member": "NMe₂", "note": "2p3/2 of Si in C2H8NOSi, bonded to H, O and N, and to O of the surface; its sort is unchecked against measurements", "r²SCAN": 107.52, "HSE06": 107.57, "PBEsol": 107.36}], "agreement": {"margin": 0.1, "all methods": {"on_each_member's_sign": {"agree": 2, "disagree": 0}, "on_each_pair's_order": {"agree": 1, "disagree": 0}}, "HSE06 against r²SCAN": {"on_each_member's_sign": {"agree": 2, "disagree": 0}, "on_each_pair's_order": {"agree": 1, "disagree": 0}, "mean_difference": 0.05, "mean_absolute_difference_as_percent_of_the_mean_size": 0.0, "mean_absolute_difference_in_changes_between_members_as_percent_of_their_mean_size": 0.0}, "PBEsol against r²SCAN": {"on_each_member's_sign": {"agree": 2, "disagree": 0}, "on_each_pair's_order": {"agree": 1, "disagree": 0}, "mean_difference": -0.18, "mean_absolute_difference_as_percent_of_the_mean_size": 0.2, "mean_absolute_difference_in_changes_between_members_as_percent_of_their_mean_size": 3.9}}}, {"quantity": "O 1s binding energy from the clean face's vacuum level, in eV", "methods_and_checks": ["Plane-wave PAW DFT in VASP 6.6.1, as the difference of total energies with and without a core hole, corrected on a surface for the hole's periodic images. Each functional takes the same structure, which r²SCAN+rVV10 in our DFT code relaxed, mostly from a learned potential's proposal. Each element's binding energies are tied to one measured line, so the functionals' agreement on their size shows little, and it's their changes between members that test them. The runs have a frozen core, and on our test molecules r²SCAN's 2p shifts of Al, Si, P and S were on average 6 to 7% larger than all-electron PySCF's, by up to 0.6 eV, and some metals' were off by as large a share or more. A small shift whose initial- and final-state parts nearly cancel can be off by a larger one. A member with unlike atoms of an element gives the sort that its note names. Unless the quantity names an element, that atom can be of another element from one member to the next, as the one that binds comes first. Outside metals each face has its own zero, its vacuum level, so a change of binding energy between faces includes that of their potentials, and spectra wouldn't show it as it stands. Members can differ in their site and coverage, and their own records have the known errors."], "members": [{"member": "Cl", "note": "1s of O in ClH2OSi, bonded to H and Si; its sort is unchecked against measurements", "r²SCAN": 538.26, "HSE06": 538.25, "PBEsol": 538.21}, {"member": "NMe₂", "note": "1s of O in C2H8NOSi, bonded to H and Si; its sort is unchecked against measurements", "r²SCAN": 538.06, "HSE06": 538.04, "PBEsol": 538.03}], "agreement": {"margin": 0.1, "all methods": {"on_each_member's_sign": {"agree": 2, "disagree": 0}, "on_each_pair's_order": {"agree": 1, "disagree": 0}}, "HSE06 against r²SCAN": {"on_each_member's_sign": {"agree": 2, "disagree": 0}, "on_each_pair's_order": {"agree": 1, "disagree": 0}, "mean_difference": -0.015, "mean_absolute_difference_as_percent_of_the_mean_size": 0.0, "mean_absolute_difference_in_changes_between_members_as_percent_of_their_mean_size": 5.0}, "PBEsol against r²SCAN": {"on_each_member's_sign": {"agree": 2, "disagree": 0}, "on_each_pair's_order": {"agree": 1, "disagree": 0}, "mean_difference": -0.04, "mean_absolute_difference_as_percent_of_the_mean_size": 0.0, "mean_absolute_difference_in_changes_between_members_as_percent_of_their_mean_size": 10.0}}}, {"quantity": "shift from the substrate's own line, of a surface atom that the species has changed, in eV", "methods_and_checks": ["Plane-wave PAW DFT in VASP 6.6.1, as the difference of total energies with and without a core hole, corrected on a surface for the hole's periodic images. Each functional takes the same structure, which r²SCAN+rVV10 in our DFT code relaxed, mostly from a learned potential's proposal. Each element's binding energies are tied to one measured line, so the functionals' agreement on their size shows little, and it's their changes between members that test them. The runs have a frozen core, and on our test molecules r²SCAN's 2p shifts of Al, Si, P and S were on average 6 to 7% larger than all-electron PySCF's, by up to 0.6 eV, and some metals' were off by as large a share or more. A small shift whose initial- and final-state parts nearly cancel can be off by a larger one. A member with unlike atoms of an element gives the sort that its note names. Unless the quantity names an element, that atom can be of another element from one member to the next, as the one that binds comes first. Outside metals each face has its own zero, its vacuum level, so a change of binding energy between faces includes that of their potentials, and spectra wouldn't show it as it stands. Members can differ in their site and coverage, and their own records have the known errors."], "members": [{"member": "Cl", "note": "1s of surface O bonded to Si, and to Si of the species; its sort is unchecked against measurements", "r²SCAN": 0.08, "HSE06": 0.1, "PBEsol": 0.1}, {"member": "NMe₂", "note": "1s of surface O bonded to Si, and to Si of the species; its sort is unchecked against measurements", "r²SCAN": -0.29, "HSE06": -0.28, "PBEsol": -0.26}], "agreement": {"margin": 0.1, "all methods": {"on_each_member's_sign": {"agree": 1, "disagree": 0, "too_close_to_tell": 1}, "on_each_pair's_order": {"agree": 1, "disagree": 0}}, "HSE06 against r²SCAN": {"on_each_member's_sign": {"agree": 1, "disagree": 0, "too_close_to_tell": 1}, "on_each_pair's_order": {"agree": 1, "disagree": 0}, "mean_difference": 0.015, "mean_absolute_difference_as_percent_of_the_mean_size": 8.1, "mean_absolute_difference_in_changes_between_members_as_percent_of_their_mean_size": 2.7}, "PBEsol against r²SCAN": {"on_each_member's_sign": {"agree": 1, "disagree": 0, "too_close_to_tell": 1}, "on_each_pair's_order": {"agree": 1, "disagree": 0}, "mean_difference": 0.025, "mean_absolute_difference_as_percent_of_the_mean_size": 13.5, "mean_absolute_difference_in_changes_between_members_as_percent_of_their_mean_size": 2.7}}}]}